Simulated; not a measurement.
{"formula": "Sr2ZnSn2OS6", "space_group": "P-42_1m", "property": "relaxed structure and ground state", "method": {"name": "BEEF-vdW", "program": "VASP 6.6.1", "in_general": "The crystal is relaxed with density functional theory in VASP, a plane-wave PAW code, using BEEF-vdW, a nonlocal van der Waals functional that was trained on molecules, solids and surfaces, with spin. DFT starts from a learned potential's guess (PET-MAD or PET-OMat) where that lies near the starting structure, and from the starting structure too where the guess goes far. A few collinear magnetic orders are tried wherever a moment survives, and the relaxation keeps the starting symmetry unless such an order lowers it. All this is at 0 K, for perfectly ordered crystals, without zero-point energy, spin–orbit coupling or a Hubbard U. VASP gives the energies, forces and stresses, and our own optimiser moves the atoms and the cell, with the stress corrected for the finite cutoff."}, "values": {"volume_Å3_per_atom": 26.0, "density_g_per_cm3": 3.65, "formation_energy_eV_per_atom": -1.276, "band_gap_eV": 1.97, "least_direct_gap_eV": 2.02, "magnetic_order": "none"}, "structure": {"cell": {"a": 9.826, "c": 6.464}, "sites": [["Sr", "4e", 0.1569, 0.6569, 0.4897], ["Zn", "2a", 0, 0, 0], ["Sn", "4e", 0.3668, 0.8668, 0.9336], ["O", "2c", 0, 0.5, 0.2088], ["S", "4e", 0.3663, 0.8663, 0.2988], ["S", "8f", 0.0637, 0.1645, 0.2476]], "relaxed_in": "BEEF-vdW", "starting_structure": "a measured one from the Crystallography Open Database", "before_relaxation": {"space_group": "P-42_1m", "cell": {"a": 9.664, "c": 6.33}, "sites": [["Sr", "4e", 0.1571, 0.6571, 0.4916], ["Zn", "2a", 0, 0, 0], ["Sn", "4e", 0.3664, 0.8664, 0.9294], ["O", "2c", 0, 0.5, 0.2106], ["S", "4e", 0.366, 0.866, 0.296], ["S", "8f", 0.0637, 0.1642, 0.2521]]}}, "measured": ["The calculation began from the structure of COD 1566786 (Cheng et al., Chemical Science, 2022, doi:10.1039/D2SC00099G)."], "notes_on_the_results": {"notes": ["Relaxed Sr₂ZnSn₂OS₆: space group P-42_1m, 24 atoms in the primitive cell, 26.00 Å³ per atom, 3.65 g/cm³", "Neighbours: Sr has 1 O at 2.84 Å and 7 S at 3.16 to 3.23 Å. Zn has 4 S at 2.36 Å [ZnS₄ tetrahedron, angles 95 to 117°]. Sn has 1 O at 2.07 Å and 3 S (1 at 2.36 and 2 at 2.41 Å) [SnOS₃ tetrahedron, angles 97 to 119°]. O has 2 Sn at 2.07 Å (127° apart) and 2 Sr at 2.84 Å. S1 has 1 Sn at 2.36 Å and 3 Sr (1 at 3.16 and 2 at 3.17 Å). S2 has 1 Zn at 2.36 Å, 1 Sn at 2.41 Å (Zn–S–Sn 108°) and 2 Sr at 3.20 and 3.23 Å. The shortest Sn–Sn distance is 3.70 Å, Zn–Sn 3.86 Å and Sr–Sn 3.96 Å.", "Formation energy: −1.276 eV per atom, from fcc Sr (space group Fm-3m), hcp Zn (space group P6_3/mmc), grey Sn (space group Fd-3m), O₂ molecules and orthorhombic S₈ (space group Fddd).", "Magnetism: no moments survive from a start with parallel spins.", "Band gap (BEEF-vdW): 1.97 eV, indirect, from M to Γ. The least direct gap is 2.02 eV, at Γ."]}, "run_times": {"this_calculation": ["The learned potential PET-MAD, first guess at the structure, which DFT may not use (24 atoms): 14 s on 4 vCPUs (AMD EPYC).", "VASP, BEEF-vdW single point, 2 runs (24 atoms): 2.3 min (8 k-points, spin-polarised, light settings) and 5.3 min (45 k-points) on 32 vCPUs.", "The learned potential PET-OMat, finite-difference Hessian to precondition DFT's relaxation (24 atoms): 10 s on 4 vCPUs (AMD EPYC).", "VASP, BEEF-vdW relaxation (24 atoms, 8 k-points, 5 steps): 6.6 min on 32 vCPUs (AMD EPYC).", "VASP, BEEF-vdW single point with band energies (24 atoms, 16 k-points, bands at 50 k-points): 16 min on 32 vCPUs (AMD EPYC).", "Together these used 16 vCPU-hours."]}}